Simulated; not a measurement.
{"material": "AlN with Ca on 8.33% of the cation sites and Zr on 8.33% of the cation sites, as a (0001) film at -3% biaxial strain", "series": ["AlN with 4 X on cation sites and 4 Zr on cation sites, in a cell of 48 formula units, as a film at -3% strain: the element X changes", "AlN with 4 Ca on cation sites and 4 X on cation sites, in a cell of 48 formula units, as a film at -3% strain: the element X changes", "AlN with 4 Ca on cation sites and 4 Zr on cation sites, in a cell of 48 formula units, as a film: the strain changes", "AlN with n Ca on cation sites and n Zr on cation sites, in a cell of 48 formula units, as a film at -3% strain: the number n changes"], "method": "Plane-wave PAW DFT in our DFT code, with static nuclei, in a neutral periodic cell of 48 formula units, Al40Ca4Zr4N48. Structures were searched with the learned potential PET-MAD, which also proposed the steps, and relaxed on r²SCAN+rVV10's forces at the k-point (¼, ¼, ¼). Values in r²SCAN, PBEsol and LDA are each relaxed again in that functional, on its own lattice, and HSE06's are single points on the r²SCAN+rVV10 structures. Energies, gaps and charges are taken on four k-points that include Γ, after a search for lower electronic states, which also tries spin in the main method, and in the others if the gap is narrow. A gap is between the last filled and the first empty level there, a defect's included. The smooth cutoff is centred at 570 eV, or 510 eV in HSE06. The film is a bulk cell with no surfaces, whose plane is held at this strain from the same composition's stress-free wurtzite phase (positive is tensile). Its height is free. The cations are in one fixed quasi-random arrangement. Coordinations are Hoppe's effective ones, with their weighted bond lengths. The dopants' and vacancies' sites aren't searched again in the reversed state, so it can differ in energy. Uniform reversal is a climbing elastic band on which the columns of atoms along c are held in step. The atoms are otherwise free. A barrier is its top over the starting state. That top wasn't tested for a second unstable direction, so a lower way may lie beside it. The polarisation is half the charge that a reversal moves along c, by Berry phases. Those phases, and the images' and the reversed state's energies, are at (¼, ¼, ¼). The steepest slope is the field along c at which the band's own path would run downhill throughout. Nothing is relaxed in a field, so it only estimates the intrinsic coercive field. Real films switch by nuclei and moving walls, at lower fields. The free path holds no atoms, and its barrier depends on the cell's size. It was searched with PET-MAD, on which its way between the saddles rests. The other methods have only the saddle that is highest in the main one.", "known_errors": ["The checks against measurements give mean differences, for r²SCAN+rVV10 unless another method is named. Our marks were set beforehand. A value's is in brackets, and changes between compositions or stresses have to be within 50% of their size, with 80% going the right way.", "The polarisation, against the remanent one of AlScN, AlBN, AlYN, AlGdN, GaScN and ZnMgO films: 7% off on 15 values (mark 10%); the changes are 37% off; 6 of 6 go the right way. This met our marks.", "The steepest slope of a uniform reversal's energy against its polarisation, in stress-free cells, against alloy films' coercive fields: 4.0 times as large on 9 values (mark 50%). This missed our marks. In clamped AlScN it's 6 times. Films switch by nuclei and moving walls.", "That slope's relative changes, against those of coercive fields: the changes are 39% off; 12 of 14 go the right way. This met our marks.", "Barriers have no measured values. Other dopants weren't checked, nor the effects of vacancies.", "VASP's r²SCAN+rVV10 differs by 1% on 6 barriers (of 228 meV per formula unit on average).", "In undoped crystals, on 24 barriers (of 409 meV per formula unit on average), the differences from the RPA are 3% for r²SCAN+rVV10, 4% for r²SCAN, 8% for PBEsol, 4% for LDA and 2% for HSE06.", "The free path is searched twice, the second time harder, and the lower sound one is kept. ", "Our DFT code warns that the Berry phases' mesh is coarse, but 2×2×4 k-points changed 7 polarisations by 0.2% at most.", "Another quasi-random arrangement of the dopants changed 12 uniform barriers by 4% on average, and 19 meV per formula unit at most."], "starting_state": {"r²SCAN+rVV10": {"a_A": 3.11, "c_A": 5.164, "c_over_a": 1.66, "mean_u": 0.3762, "least_and_most_buckling_of_a_column_A": [0.32, 0.75], "volume_per_cation_site_A3": 21.63, "by_element": {"Al": {"coordination": 3.9, "bond_A": 1.877, "bader_charge_e": 2.5}, "Ca": {"coordination": 4.0, "bond_A": 2.222, "bader_charge_e": 1.42}, "Zr": {"coordination": 4.1, "bond_A": 2.048, "bader_charge_e": 2.28}, "N": {"coordination": 3.7, "bond_A": 1.893, "bader_charge_e": -2.39}}, "mean_stress_in_the_plane_GPa": -12.3}, "gap_eV": {"r²SCAN+rVV10": 2.62, "HSE06": 3.42}}, "uniform_reversal": {"by the layered hexagonal structure": {"motion": "Each buckled layer flattens, and buckles the other way.", "polarisation_uC_per_cm2": {"r²SCAN+rVV10": 138.4, "r²SCAN": 138.0, "PBEsol": 137.7, "LDA": 139.9}, "steepest_slope_as_a_field_there_and_back_MV_per_cm": {"r²SCAN+rVV10": [48.8, 46.6], "r²SCAN": [49.6, 48.5], "PBEsol": [44.1, 41.3], "LDA": [44.4, 41.6]}, "r²SCAN+rVV10": {"anions'_mean_travel_against_the_cations_A": 1.282, "effective_charge_of_an_anion_over_that_travel_e": -2.92, "images": {"charge_switched_uC_per_cm2": [0.0, 10.4, 31.3, 61.3, 97.4, 137.6, 179.4, 216.4, 246.4, 266.1, 274.4, 276.8], "largest_force_left_eV_per_A": 0.03}}, "top": {"r²SCAN+rVV10": {"a_A": 3.11, "c_A": 4.984, "c_over_a": 1.602, "mean_u": 0.5007, "least_and_most_buckling_of_a_column_A": [-0.02, 0.0], "volume_per_cation_site_A3": 20.88, "by_element": {"Al": {"coordination": 3.3, "bond_A": 1.792, "bader_charge_e": 2.5}, "Ca": {"coordination": 3.9, "bond_A": 2.156, "bader_charge_e": 1.37}, "Zr": {"coordination": 3.8, "bond_A": 2.015, "bader_charge_e": 2.31}, "N": {"coordination": 3.1, "bond_A": 1.81, "bader_charge_e": -2.39}}, "mean_stress_in_the_plane_GPa": -37.3}, "gap_eV": {"r²SCAN+rVV10": 2.75, "HSE06": 3.48}}}}, "lowest_free_path_found": {"search": "PET-MAD relaxed 10 paths, towards 1 reversed state. The one that was kept, by its r²SCAN+rVV10 top, began as the route by the layered hexagonal structure, taken by single columns. It has 21 high summits in PET-MAD, of which r²SCAN+rVV10 refined 1.", "r²SCAN+rVV10": {"barrier_eV_per_cell": 3.75, "barrier_over_the_lowest_uniform_one": 0.13, "columns_at_the_top": {"under a fifth of the way": 2, "on their way": 1, "over four fifths of the way": 21}}, "top": {"r²SCAN+rVV10": {"a_A": 3.11, "c_A": 5.208, "c_over_a": 1.674, "mean_u": 0.6046, "least_and_most_buckling_of_a_column_A": [-0.78, 0.67], "volume_per_cation_site_A3": 21.82, "by_element": {"Al": {"coordination": 3.9, "bond_A": 1.871, "bader_charge_e": 2.5}, "Ca": {"coordination": 3.9, "bond_A": 2.203, "bader_charge_e": 1.41}, "Zr": {"coordination": 4.0, "bond_A": 2.043, "bader_charge_e": 2.28}, "N": {"coordination": 3.7, "bond_A": 1.888, "bader_charge_e": -2.39}}, "mean_stress_in_the_plane_GPa": -13.6}, "gap_eV": {"r²SCAN+rVV10": 2.31, "HSE06": 3.12}}}, "r²SCAN+rVV10_structure_at_the_top_by_the_layered_hexagonal_structure": {"cell_A": [[9.331, 0.0, 0.0], [0.0, 10.775, 0.0], [0.0, 0.0, 9.968]], "fractional_positions": {"Al": "0.9979 0.0009 0.9513; 0.1616 0.2428 0.9801; 0.9973 0.1593 0.2016; 0.1691 0.4132 0.1847; 0.9866 0.9998 0.4953; 0.1484 0.2547 0.4525; 0.9966 0.1653 0.7417; 0.1587 0.3992 0.7249; 0.0067 0.4983 0.9538; 0.1803 0.7600 0.9350; 0.0123 0.6771 0.1697; 0.1582 0.9237 0.2660; 0.9951 0.5109 0.4862; 0.1641 0.7455 0.5045; 0.0023 0.6662 0.7580; 0.1605 0.9209 0.6888; 0.3125 0.9870 0.9781; 0.5006 0.2494 0.9687; 0.3306 0.1645 0.1817; 0.5030 0.4038 0.2093; 0.5161 0.2553 0.4693; 0.3263 0.1529 0.7641; 0.3345 0.4869 0.9480; 0.4949 0.7327 0.9562; 0.4954 0.9336 0.2692; 0.5072 0.7534 0.4762; 0.5036 0.9286 0.6759; 0.8369 0.2625 0.9485; 0.6707 0.1630 0.1748; 0.6773 0.0050 0.4671; 0.8323 0.2453 0.5018; 0.6703 0.1575 0.7660; 0.8422 0.4200 0.7132; 0.6721 0.5032 0.9336; 0.8375 0.7493 0.9631; 0.8359 0.9267 0.1792; 0.6792 0.5114 0.5046; 0.8447 0.7571 0.4697; 0.6827 0.6829 0.7114; 0.8313 0.9181 0.7564", "Ca": "0.3238 0.0409 0.4771; 0.5104 0.3972 0.7131; 0.3483 0.6618 0.7164; 0.6277 0.9851 0.9687", "Zr": "0.3287 0.6673 0.2145; 0.3254 0.4727 0.4666; 0.8484 0.4151 0.2476; 0.6727 0.6725 0.2219", "N": "0.9969 0.0011 0.2255; 0.1592 0.2458 0.1872; 0.9982 0.1640 0.4867; 0.1239 0.4121 0.4299; 0.9939 0.0016 0.7215; 0.1643 0.2392 0.7449; 0.9924 0.1667 0.9571; 0.1710 0.4104 0.9813; 0.0183 0.5151 0.1932; 0.1590 0.7649 0.2214; 0.0001 0.6686 0.4697; 0.1472 0.9101 0.4823; 0.0068 0.4975 0.7469; 0.1531 0.7582 0.7188; 0.0129 0.6676 0.9580; 0.1492 0.9150 0.9740; 0.3245 0.0085 0.2398; 0.5005 0.2429 0.1765; 0.3320 0.2416 0.4683; 0.5345 0.4175 0.4638; 0.3292 0.9941 0.7165; 0.4970 0.2137 0.7617; 0.3295 0.1549 0.9779; 0.5054 0.4197 0.9591; 0.3367 0.4784 0.2364; 0.4980 0.7678 0.2574; 0.3333 0.6686 0.4627; 0.5114 0.9234 0.4674; 0.3104 0.4758 0.6795; 0.5308 0.7655 0.6757; 0.3276 0.6491 0.9722; 0.4446 0.8798 0.9779; 0.6635 0.9991 0.2135; 0.8337 0.2377 0.2242; 0.6705 0.1676 0.4695; 0.8372 0.4164 0.4905; 0.6707 0.9987 0.7216; 0.8288 0.2540 0.7283; 0.6777 0.1803 0.9715; 0.8366 0.4246 0.9711; 0.6618 0.4904 0.2157; 0.8510 0.7605 0.1832; 0.6823 0.6695 0.4527; 0.8309 0.9154 0.4705; 0.6917 0.5201 0.7223; 0.8430 0.7537 0.7505; 0.6661 0.6660 0.9803; 0.8399 0.9146 0.9651"}}, "run_times": ["one route's r²SCAN+rVV10 relaxations and elastic bands in our DFT code, with starts and steps from PET-MAD (96 atoms): 1,001 s on 8 vCPUs (AMD EPYC 9755).", "a search for paths with PET-MAD, and its r²SCAN+rVV10 saddles in our DFT code, 2 runs (96 atoms): 2,823 to 7,071 s each on 16 vCPUs (AMD EPYC 9755).", "r²SCAN+rVV10 single points in our DFT code, with a search for lower electronic states and Bader charges (96 atoms): 578 s on 8 vCPUs (AMD EPYC 9755).", "the phases, bands and saddle relaxed again in r²SCAN, in our DFT code, with steps from PET-MAD (96 atoms): 841 s on 8 vCPUs (AMD EPYC 9755).", "r²SCAN single points in our DFT code, with a search for lower electronic states (96 atoms): 218 s on 8 vCPUs (AMD EPYC 9755).", "the phases, bands and saddle relaxed again in PBEsol, in our DFT code, with steps from PET-MAD (96 atoms): 775 s on 8 vCPUs (AMD EPYC 9755).", "PBEsol single points in our DFT code, with a search for lower electronic states (96 atoms): 54 s on 8 vCPUs (AMD EPYC 9755).", "the phases, bands and saddle relaxed again in LDA, in our DFT code, with steps from PET-MAD (96 atoms): 781 s on 8 vCPUs (AMD EPYC 9755).", "LDA single points in our DFT code, with a search for lower electronic states (96 atoms): 52 s on 8 vCPUs (AMD EPYC 9755).", "HSE06 single points in our DFT code, with a search for lower electronic states (96 atoms): 26 s on one H100.", "r²SCAN+rVV10 single points in our DFT code, with a search for lower electronic states and Berry phases (96 atoms): 393 s on 8 vCPUs (AMD EPYC 9755).", "r²SCAN single points in our DFT code, with a search for lower electronic states and Berry phases (96 atoms): 371 s on 8 vCPUs (AMD EPYC 9755).", "PBEsol single points in our DFT code, with a search for lower electronic states and Berry phases (96 atoms): 101 s on 8 vCPUs (AMD EPYC 9755).", "LDA single points in our DFT code, with a search for lower electronic states and Berry phases (96 atoms): 76 s on 8 vCPUs (AMD EPYC 9755)."]}